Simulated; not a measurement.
{"series": "PFO*, on the clean faces of conductors", "what_changes": "the face", "about": "These values are gathered from the members' own records, and the series may have further members that aren't given here. A pair of members is compared in the methods that have both. The methods disagree on it if two put it in opposite orders, each by more than any stated margin, and it's otherwise too close to tell if one is within that margin. Signs are counted likewise. A percentage is null where the mean size is within the margin. Agreement between methods doesn't show that they're right.", "quantities": [{"quantity": "the energy of H2O(g) + PH3(g) + HF(g) → PFO* + 3 H2(g), in eV", "methods_and_checks": ["Plane-wave PAW DFT. rev-vdW-DF2 made the structures and vibrations, from starts that learned potentials proposed, and r²SCAN+rVV10, optB88-vdW and RPBE are single points on those structures. optB88-vdW is close kin to rev-vdW-DF2, so their agreement shows little, and RPBE has no dispersion, so it binds large fragments too weakly. A star marks what is adsorbed. Each fragment is alone in its cell on a clean face, where a film that grows is crowded and rough. Energies are electronic, with no zero-point energy unless they say so. Against 9 binding energies of H, O and small molecules on Ru, Rh and Ir, derived from measurements, the mean absolute error was 0.33 eV (29% of the mean size) in rev-vdW-DF2, 0.49 (43%) in r²SCAN+rVV10, 0.33 (29%) in optB88-vdW and 0.29 (25%) in RPBE. In rev-vdW-DF2, all of them were too strong. RPBE's error is mostly that of NH₃ and two alkanes, which it binds too weakly or not at all. In rev-vdW-DF2, 7 differences between them of over 0.2 eV (0.61 on average) were 25% off, and 100% had the right sign. So rev-vdW-DF2 missed our pass mark (0.2 eV and 25%, with differences under 50% off and 85% right in sign). Trends between faces are barely tested. No measured case had a halogen, a precursor or a large ligand, or was on Mo or a compound."], "members": [{"member": "Co(0001)", "rev-vdW-DF2": -1.97, "r²SCAN+rVV10": -1.93, "optB88-vdW": -2.03, "RPBE": -1.01}, {"member": "Ir(111)", "rev-vdW-DF2": -2.59, "r²SCAN+rVV10": -2.97, "optB88-vdW": -2.59, "RPBE": -1.65}, {"member": "Mo(110)", "rev-vdW-DF2": -3.04, "r²SCAN+rVV10": -3.24, "optB88-vdW": -3.09, "RPBE": -2.09}, {"member": "Pt(111)", "rev-vdW-DF2": -2.36, "r²SCAN+rVV10": -2.8, "optB88-vdW": -2.38, "RPBE": -1.39}, {"member": "Rh(100)", "rev-vdW-DF2": -2.94, "r²SCAN+rVV10": -3.33, "optB88-vdW": -2.98, "RPBE": -1.93}, {"member": "Rh(111)", "rev-vdW-DF2": -2.5, "r²SCAN+rVV10": -2.82, "optB88-vdW": -2.54, "RPBE": -1.58}, {"member": "Rh(211)", "rev-vdW-DF2": -2.8, "r²SCAN+rVV10": -3.17, "optB88-vdW": -2.83, "RPBE": -1.74}, {"member": "Ru(0001)", "rev-vdW-DF2": -2.65, "r²SCAN+rVV10": -2.91, "optB88-vdW": -2.68, "RPBE": -1.72}], "agreement": {"margin": 0.05, "all methods but RPBE": {"on_each_member's_sign": {"agree": 8, "disagree": 0}, "on_each_pair's_order": {"agree": 24, "disagree": 2, "too_close_to_tell": 2}}, "all methods": {"on_each_member's_sign": {"agree": 8, "disagree": 0}, "on_each_pair's_order": {"agree": 23, "disagree": 2, "too_close_to_tell": 3}}, "r²SCAN+rVV10 against rev-vdW-DF2": {"on_each_member's_sign": {"agree": 8, "disagree": 0}, "on_each_pair's_order": {"agree": 25, "disagree": 2, "too_close_to_tell": 1}, "mean_difference": -0.29, "mean_absolute_difference_as_percent_of_the_mean_size": 11.5, "mean_absolute_difference_in_changes_between_members_as_percent_of_their_mean_size": 41.6}, "optB88-vdW against rev-vdW-DF2": {"on_each_member's_sign": {"agree": 8, "disagree": 0}, "on_each_pair's_order": {"agree": 27, "disagree": 0, "too_close_to_tell": 1}, "mean_difference": -0.0338, "mean_absolute_difference_as_percent_of_the_mean_size": 1.3, "mean_absolute_difference_in_changes_between_members_as_percent_of_their_mean_size": 5.4}, "RPBE against rev-vdW-DF2": {"on_each_member's_sign": {"agree": 8, "disagree": 0}, "on_each_pair's_order": {"agree": 27, "disagree": 0, "too_close_to_tell": 1}, "mean_difference": 0.968, "mean_absolute_difference_as_percent_of_the_mean_size": 37.1, "mean_absolute_difference_in_changes_between_members_as_percent_of_their_mean_size": 13.0}}}]}